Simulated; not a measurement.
{"formula": "Sc4RuIr2Sn", "space_group": "R-3m", "property": "orbital make-up of the electronic states", "method": {"name": "r²SCAN, with Löwdin's projections of the states", "program": "our DFT code", "known_error": "In our tests on 61 crystals, our DFT code and VASP agreed within 0.05 eV on a centre and 1 point on a share nine times in ten, but another choice of orbitals often changes a share by 10 to 60% of itself, and typically moves a centre by 0.1 eV, or by 0.3 for an early metal's d and 0.7 for a metal's p."}, "notes": ["Our DFT code projects the states on free atoms' orbitals, made orthogonal by Löwdin's method, and our own script averages over energy, so counts and shares are approximate.", "A shell's centre is the mean energy of the middle 80% of its filled states, over all its element's atoms, and its marks are the means around their 10% and 90% points. Its count includes its share of the bonds, so a formally empty shell has one too.", "Energies are from the Fermi level, and states are counted down to −12 eV, or −17 for Sc 3d, Sn 5s and Sn 5p. A shell may have gaps between its marks, so its centre is a mean and needn't be a level. Weight in a distant band can pull a mark far out, and the centre too.", "Densities of states are of both spins, and are converged to about 5%, except beside narrow peaks and in dips. Those at the Fermi level are averaged over about 0.1 eV, so beside a steep edge they take in its tail.", "The rest of the states lies in shells that aren't named, such as most elements' outer s, or in no orbital, as between the atoms. Most metals' empty p shells aren't projected on, so their neighbours' counts and shares take in part of that weight.", "The d shell of Sc is wide enough to take in part of the neighbours' states, so its weight in the filled states and at the Fermi level can be too high.", "These states are calculated without spin–orbit coupling, which would split Ir 5d and Sn 5p."], "values": {"filled_shells": {"Sc 3d": {"electrons_per_atom": 1.9, "centre_eV": -2.59, "lower_mark_eV": -4.6, "upper_mark_eV": -0.7}, "Ru 4d": {"electrons_per_atom": 7.5, "centre_eV": -2.28, "lower_mark_eV": -3.8, "upper_mark_eV": -1.4}, "Ir 5d": {"electrons_per_atom": 8.1, "centre_eV": -3.0, "lower_mark_eV": -4.0, "upper_mark_eV": -1.6}, "Sn 5s": {"electrons_per_atom": 1.4, "centre_eV": -8.36, "lower_mark_eV": -9.3, "upper_mark_eV": -3.8}, "Sn 5p": {"electrons_per_atom": 3.1, "centre_eV": -3.31, "lower_mark_eV": -5.5, "upper_mark_eV": -1.2}}, "states_at_the_fermi_level_per_eV_per_atom": 0.3, "mean_states_per_eV_per_atom_in_ranges_from_the_fermi_level": {"−1.5 to 0 eV": 0.4, "−0.3 to 0 eV": 0.32, "0 to 0.3 eV": 0.3, "0 to 1.5 eV": 0.69}, "shares_at_the_fermi_level_percent": {"Sc 3d": 30, "Ir 5d": 27, "Ru 4d": 14, "Sn 5p": 5, "Sn 5s": 2, "the rest": 21}, "states_at_the_fermi_level_per_eV_per_atom_of_its_element": {"Sc 3d": 0.18, "Ru 4d": 0.32, "Ir 5d": 0.33, "Sn 5s": 0.059, "Sn 5p": 0.13}}, "structure": {"cell": {"a": 4.633, "c": 22.948}, "sites": [["Sc", "6c", 0, 0, 0.1172], ["Sc", "6c", 0, 0, 0.37], ["Ru", "3a", 0, 0, 0], ["Ir", "6c", 0, 0, 0.2506], ["Sn", "3b", 0, 0, 0.5]], "relaxed_in": "r²SCAN", "starting_structure": "a calculated one from the Alexandria database"}, "ground_state": {"method": "r²SCAN", "program": "our DFT code", "energy_above_hull_meV_per_atom": 72, "magnetic_order": "none"}, "notes_on_the_results": {"notes": ["Within 1.5 eV of the Fermi level the density of states, per eV and atom and averaged over about 0.1 eV, is highest (1.05) at the upper end of that range. Within 1.5 eV of the Fermi level it is lowest (0.27) at −1.25 eV."]}, "run_times": {"this_property": ["Our DFT code, r²SCAN single point with density of states (8 atoms, 9×9×9 k-mesh, 17×17×17 k-mesh for the density of states): 21 s on 16 vCPUs (AMD EPYC)."]}}